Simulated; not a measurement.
{"formula": "BaNdAgS3", "space_group": "Cmcm", "property": "orbital make-up of the electronic states", "method": {"name": "r²SCAN+rVV10, with Löwdin's projections of the states", "program": "our DFT code", "known_error": "In our tests on 61 crystals, our DFT code and VASP agreed within 0.05 eV on a centre and 1 point on a share nine times in ten, but another choice of orbitals often changes a share by 10 to 60% of itself, and typically moves a centre by 0.1 eV, or by 0.3 for an early metal's d and 0.7 for a metal's p."}, "notes": ["Our DFT code projects the states on free atoms' orbitals, made orthogonal by Löwdin's method, and our own script averages over energy, so counts and shares are approximate.", "A shell's centre is the mean energy of the middle 80% of its filled states, over all its element's atoms, and its marks are the means around their 10% and 90% points. Its count includes its share of the bonds, so a formally empty shell has one too.", "Energies are from the valence-band top, and states are counted down to −12 eV, or −17 for Ba 5p, Nd 5d and S 3p. A shell may have gaps between its marks, so its centre is a mean and needn't be a level. Weight in a distant band can pull a mark far out, and the centre too.", "The shares of the highest filled and the lowest empty state are means over any states that are degenerate with them. Those within 0.3 eV can differ, since a flatter band nearby can outweigh that state.", "The rest of the states lies in shells that aren't named, such as most elements' outer s, or in no orbital, as between the atoms. Most metals' empty p shells aren't projected on, so their neighbours' counts and shares take in part of that weight.", "The empty d shell of Ba is projected on for the shares, and not for the counts.", "The d shells of Ba and Nd are wide enough to take in part of the neighbours' states, so their weight in the filled states can be too high.", "These states are calculated without spin–orbit coupling, which would split Ba 5p.", "The remaining notes are on the crystal's structure and ground state.", "Nd is calculated as trivalent, with its 4f electrons held in the core, so their moment and levels are left out. Its PAW file is pslibrary's, regenerated with an added f projector that was set by agreement with VASP.", "r²SCAN+rVV10 puts Cu's and Ag's filled d levels too high, so such a compound's gap is typically 0.6 to 1.1 eV too narrow, and can close."], "caution": "The crystal's structure or ground state is in some doubt; see the notes after the results.", "values": {"filled_shells": {"Ag 4d": {"electrons_per_atom": 9.8, "centre_eV": -3.74, "lower_mark_eV": -4.5, "upper_mark_eV": -1.3}, "Ba 5p": {"electrons_per_atom": 6.0, "centre_eV": -12.39, "lower_mark_eV": -13.1, "upper_mark_eV": -11.4}, "Nd 5d": {"electrons_per_atom": 1.9, "centre_eV": null, "lower_mark_eV": null, "upper_mark_eV": -1.1}, "S 3p": {"electrons_per_atom": 5.0, "centre_eV": -2.04, "lower_mark_eV": -4.2, "upper_mark_eV": -0.6}}, "shares_within_0.3_eV_of_the_valence_band_top_percent": {"S 3p": 78, "Ag 4d": 16, "Nd 5d": 2, "Ba 5d": 2, "the rest": 3}, "shares_within_0.3_eV_of_the_conduction_band_bottom_percent": {"Nd 5d": 52, "Ba 5d": 31, "S 3p": 8, "Ag 4d": 3, "the rest": 6}, "shares_of_the_highest_filled_state_percent": {"S 3p": 82, "Ag 4d": 16, "Ba 5d": 1, "the rest": 2}, "shares_of_the_lowest_empty_state_percent": {"Nd 5d": 51, "Ba 5d": 33, "S 3p": 6, "Ag 4d": 4, "the rest": 6}}, "structure": {"cell": {"a": 4.183, "b": 13.701, "c": 10.534}, "sites": [["Ag", "4c", 0, 0.4708, 0.25], ["Ba", "4c", 0, 0.747, 0.25], ["Nd", "4a", 0, 0, 0], ["S", "4c", 0, 0.0792, 0.25], ["S", "8f", 0, 0.3623, 0.0572]], "relaxed_in": "r²SCAN+rVV10", "starting_structure": "a calculated one from the Open Quantum Materials Database"}, "ground_state": {"method": "r²SCAN+rVV10", "program": "our DFT code", "energy_above_hull_meV_per_atom": 0, "magnetic_order_without_4f_moments": "none"}, "notes_on_the_results": {"notes": ["Part of Nd 5d lies far down, among the s bands, which pull its lower mark down to −10.9 eV, and can pull its centre too, which comes out at −3.20 eV, so neither is given as a value.", "The highest energy at which Ba 5p holds most of the states is −12.19 eV, with no empty range between that and the next filled states.", "The remaining notes are on the crystal's structure and ground state.", "Learned potentials relaxed some other structures of this formula and put them higher, and DFT didn't calculate them, so one may still be lower."]}, "run_times": {"this_property": ["Our DFT code, r²SCAN+rVV10 single point with density of states, 2 runs (12 atoms, 108 k-points, 1,176-point k-mesh for the density of states): 53 to 56 s each on 16 vCPUs (Intel Xeon).", "Of these, the runs added for the analysis of the shells (methods run: r²SCAN+rVV10) used 15 vCPU-minutes.", "Of these, the runs added for the analysis of the band edges (methods run: r²SCAN+rVV10) used 14 vCPU-minutes.", "A calculation may also rest on runs that weren't added for it."]}}